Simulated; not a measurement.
{"formula": "MnPtCuZn", "space_group": "F-43m", "property": "plasma frequency and Fermi velocity", "method": {"name": "r²SCAN", "program": "The DFT code and BoltzTraP2 26.3.1", "known_error": "In our tests on 28 metals, its plasma frequencies missed the measured ones by 13% in the median and were mostly too high, most of all in the magnets Fe and FeSn, at 1.7 and 2.6 times the measured."}, "notes": ["BoltzTraP2 interpolated the bands from 213 irreducible k-points. The sums over the Fermi surface are at 300 K, without spin–orbit coupling, averaged over magnetic domains. The plasma frequency is Drude's, unscreened. All electrons are taken to have one mean free path λ, which isn't calculated. Correlations that make electrons heavier are left out.", "These are the figures of the magnetic order that is given, and can change much with that order.", "The remaining notes are on the crystal's structure and ground state.", "r²SCAN can give a metal moments that are too large, or that the real one lacks, and can choose the wrong order."], "caution": "The crystal's structure or ground state is in some doubt; see the notes after the results.", "values": {"plasma_frequency_eV": 4.66, "rms_fermi_velocity_1e5_m_per_s": 6.36, "resistivity_times_mean_free_path_1e-16_ohm_m2": 15.2}, "structure": {"cell": {"a": 6.023}, "sites": [["Mn", "4a", 0, 0, 0], ["Pt", "4b", 0.5, 0.5, 0.5], ["Cu", "4c", 0.25, 0.25, 0.25], ["Zn", "4d", 0.75, 0.75, 0.75]], "relaxed_in": "r²SCAN", "starting_structure": "a calculated one from the Open Quantum Materials Database"}, "ground_state": {"method": "r²SCAN", "program": "dft", "energy_above_hull_meV_per_atom": 74, "magnetic_order": "antiferromagnetic"}, "notes_on_the_results": {"notes": ["On their own k-mesh, these sums have 0.28 states per eV and atom at the Fermi level.", "The remaining notes are on the crystal's structure and ground state.", "In its magnetic order, a distortion strains the crystal by up to 0.3%, which is averaged out in the structure that is given."]}, "run_times": {"this_property": ["r²SCAN single point with band energies, 3 runs (8 atoms, 864 k-points, spin-polarised): from 19 s (bands at 98 k-points) to 44 s (bands at 320 k-points) on 16 vCPUs (Intel Xeon), summing to 1.7 min.", "BoltzTraP2, band interpolation and Boltzmann transport, 2 runs (8 atoms, 10 bands): 11 s (98 irreducible k-points) and 13 s (213 irreducible k-points) on 4 vCPUs (AMD EPYC).", "Together these used 29 vCPU-minutes."]}}